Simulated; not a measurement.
{"formula": "KVP2O7", "space_group": "P2_1/c", "property": "orbital make-up of the electronic states", "method": {"name": "r²SCAN+U (U = 1 eV on V), with Löwdin's projections of the states", "program": "our DFT code", "known_error": "In our tests on eleven compounds of Cr to Ni, VASP's U, which acts on other orbitals than our DFT code's, gave the d states 1 to 9 points more of the valence edge, in one made the lowest empty state another band's, and moved the d states' centre up by up to 0.4 eV and the anion's p down by up to 0.6 in the five where those were compared, while another choice of orbitals often changes a share by 10 to 60% of itself."}, "notes": ["Our DFT code projects the states on free atoms' orbitals, made orthogonal by Löwdin's method, and our own script averages over energy, so counts and shares are approximate.", "A shell's centre is the mean energy of the middle 80% of its filled states, over all its element's atoms, and its marks are the means around their 10% and 90% points. Its count includes its share of the bonds, so a formally empty shell has one too.", "What a shell has below the lowest energy that is counted, as in the 2s bands of N, O and F, is left out, so its count can be short.", "Energies are from the valence-band top, and states are counted down to −12 eV, or −17 for K 3p. A shell may have gaps between its marks, so its centre is a mean and needn't be a level. Weight in a distant band can pull a mark far out, and the centre too.", "The U lowers the filled states of the shell that it acts on and raises the empty ones, so these figures depend on its size.", "The shares of the highest filled and the lowest empty state are means over any states that are degenerate with them. Those within 0.3 eV can differ, since a flatter band nearby can outweigh that state.", "The rest of the states lies in shells that aren't named, such as most elements' outer s, or in no orbital, as between the atoms. Most metals' empty p shells aren't projected on, so their neighbours' counts and shares take in part of that weight.", "The remaining notes are on the crystal's structure and ground state.", "In our tests on oxides, the gap in r²SCAN with a U missed measured ones by 0.5 eV on average, and was about as often too wide as too narrow.", "r²SCAN+U can choose the wrong magnetic order, or give one to a crystal that really has none."], "caution": "The crystal's structure or ground state is in some doubt; see the notes after the results.", "structure": {"cell": {"a": 7.369, "b": 10.094, "c": 8.204, "beta": 106.66}, "sites": [["K", "4e", 0.1746, 0.1755, 0.0527], ["V", "4e", 0.2355, 0.5998, 0.2622], ["P", "4e", 0.1366, 0.5977, 0.8316], ["P", "4e", 0.445, 0.6384, 0.6928], ["O", "4e", 0.0058, 0.0029, 0.2204], ["O", "4e", 0.0846, 0.7367, 0.7583], ["O", "4e", 0.1426, 0.592, 0.0157], ["O", "4e", 0.3191, 0.607, 0.5157], ["O", "4e", 0.346, 0.5639, 0.8201], ["O", "4e", 0.3581, 0.0784, 0.7701], ["O", "4e", 0.4597, 0.7161, 0.2416]], "relaxed_in": "r²SCAN+U (U = 1 eV on V)", "starting_structure": "a measured one from the Crystallography Open Database"}, "values": {"filled_shells": {"K 3p": {"electrons_per_atom": 6.0, "centre_eV": -12.71, "lower_mark_eV": -12.8, "upper_mark_eV": -12.7}, "V 3d": {"electrons_per_atom": 3.0, "centre_eV": -2.25, "lower_mark_eV": -7.1, "upper_mark_eV": -0.1}, "P 3p": {"electrons_per_atom": 1.1, "centre_eV": -6.85, "lower_mark_eV": -9.9, "upper_mark_eV": -3.9}, "O 2p": {"electrons_per_atom": 5.0, "centre_eV": -4.53, "lower_mark_eV": -8.1, "upper_mark_eV": -2.3}}, "shares_within_0.3_eV_of_the_valence_band_top_percent": {"V 3d": 76, "O 2p": 21, "P 3p": 1, "the rest": 2}, "shares_within_0.3_eV_of_the_conduction_band_bottom_percent": {"V 3d": 85, "O 2p": 12, "P 3p": 2, "the rest": 2}, "shares_of_the_highest_filled_state_percent": {"V 3d": 73, "O 2p": 24, "P 3p": 1, "the rest": 2}, "shares_of_the_lowest_empty_state_percent": {"V 3d": 87, "O 2p": 8, "P 3p": 3, "the rest": 2}, "other_spins_edge_below_the_valence_band_top_eV": 1.74, "other_spins_edge_above_the_conduction_band_bottom_eV": 1.28, "top_and_bottom_have_opposite_spins": false}, "ground_state": {"method": "r²SCAN+U", "program": "our DFT code", "energy_above_hull_meV_per_atom": 0, "magnetic_order": "ferromagnetic", "kind_of_order_is_decided_in_this_method": false}, "notes_on_the_results": {"notes": ["The highest energy at which K 3p holds most of the states is −12.66 eV, and the next band begins 1.25 eV above that.", "The remaining notes are on the crystal's structure and ground state.", "The magnetic order is undecided, since the lowest states are too close to rank with confidence.", "The gap depends on the order: in r²SCAN+U and on the same k-points, another state, with opposed spins and no net moment, has a gap that is 0.06 eV wider.", "The electrons with a U may settle in several states, and this is the lowest that a search found in this cell."]}, "run_times": {"this_property": ["Our DFT code, r²SCAN+U single point with density of states (44 atoms, 48 k-points, 336-point k-mesh for the density of states, spin-polarised): 6.5 min on 16 vCPUs (AMD EPYC)."]}}